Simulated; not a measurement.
{"formula": "NaCrVSe4", "space_group": "Pm", "property": "magnetocrystalline anisotropy and orbital moments", "method": {"name": "r²SCAN with spin–orbit coupling, in the projected form, by second variation, without the spins' canting", "program": "dft", "known_error": "Our tests hardly cover such a crystal, and so don't give its error. r²SCAN has no unique form for spins that can tilt. On 60 random magnets with small cells, in the DFT code but with older PAW data and coarser k-meshes, the spin–orbit part in its multicollinear form, which we trust less, differed from the projected form's by a median of 21%, and had the other sign for 6."}, "notes": ["These values belong to the calculated collinear order, which may well not be the real one, and another order would have others.", "The anisotropy is for 0 K, and includes the dipolar energy. We haven't tested the orbital moments against measurements.", "An element's sites are numbered as they come in the structure.", "The remaining notes are on the crystal's structure and ground state.", "r²SCAN can choose the wrong magnetic order, or give one to a crystal that really has none."], "caution": "Some of these results are doubtful; see the notes after them.", "values": {"anisotropy_constant_MJ_per_m3": 0.0025, "anisotropy_energy_meV_per_magnetic_atom": 0.0013, "hard_axis": "[0.56 0 1]", "direction_is_clear_of_the_known_error": false, "spin_magnetisation_T": 0.29, "orbital_moments_μB": {"spins along b": {"Cr": 0.003, "V": -0.025, "Se1": 0.009, "Se2": 0.014, "Se3": 0.009, "Se4": 0.008}, "spins along [1 0 −0.10]": {"Cr": 0.002, "V": -0.013, "Se1": 0.009, "Se2": 0.009, "Se3": 0.007, "Se4": 0.009}}}, "structure": {"cell": {"a": 6.148, "b": 3.633, "c": 7.675, "beta": 110.05}, "sites": [["Na", "1a", 0, 0, 0], ["Cr", "1a", 0.1531, 0, 0.4937], ["V", "1b", 0.7022, 0.5, 0.4952], ["Se", "1a", 0.58, 0, 0.6748], ["Se", "1a", 0.7381, 0, 0.2785], ["Se", "1b", 0.0973, 0.5, 0.7093], ["Se", "1b", 0.2524, 0.5, 0.3065]], "relaxed_in": "r²SCAN", "starting_structure": "a calculated one, made by putting other elements into a structure from the Materials Project or the Crystallography Open Database and relaxing it with the learned potential PET-OMat"}, "ground_state": {"method": "r²SCAN", "program": "dft", "energy_above_hull_meV_per_atom": 32, "magnetic_order": "ferromagnetic", "kind_of_order_is_decided_in_this_method": false}, "notes_on_the_results": {"notes": ["These values may be far off, even in sign, since it is an insulator whose V has 1 of one spin's d orbitals, and none of the other's, over 80% full.", "Spin–orbit coupling is added to the collinear state by second variation. In r²SCAN the spin moments within atomic spheres are Cr 2.81, V 1.44, Se1 −0.12, Se2 −0.16, Se3 −0.12, Se4 −0.14 μB. The magnetic atoms are taken to be those of Cr and V.", "The easiest direction comes out as b. Spins along [1 0 −0.10] cost 0.001 meV per magnetic atom more, and along [0.56 0 1], the hardest, 0.789. The barrier between the first two is K = 0.003 MJ/m³, to within about 0.052 from the k-points and their smearing. K is too near its error, so which direction is easier isn't settled.", "In meV per magnetic atom, the energy along [1 0 −0.10] less that along b is made of −0.0012 from spin–orbit coupling in second variation and +0.0025 from the dipolar fields between the atoms (without a sample's shape). Half the change in each element's spin–orbit energy is Na +0.0000, Cr −0.0072, V +0.0145, Se −0.0046. That splits what two elements cause together equally between them, and would add up to the first part if second order were exact. Here the shares add up to +0.0027, which is far from it, so they are at best a rough guide to which element causes the anisotropy.", "Orbital moments are means over a site's atoms, projected on orthogonalised (Löwdin) atomic orbitals, in second variation, and positive where parallel to the atom's spin.", "The anisotropy field 2|K|/M would be 0.0221 T and the hardness 0.19, but no field, magnetic hardness or energy product is given as a value, since K's sign isn't settled.", "The elements' parts nearly cancel, so second variation may be far off a self-consistent result.", "The dipolar part is summed over the spin density of the run without spin–orbit coupling. It leaves out each atom's field on itself, taking an atom to be all the points that lie nearest to it. With touching spheres as the atoms, it would be +0.0021 meV per magnetic atom, in place of +0.0025.", "In its projected form, r²SCAN sees the spin density only along the direction that is being tested, so a tilt of the spins away from that direction has no exchange field. Symmetry lets the spins cant when they lie along some of these directions. The projected form leaves out the energy of that canting, which can exceed the whole anisotropy, and reverse its sign. Second variation in the multicollinear form, which includes canting but can also give an ion a false anisotropy, above all one of spin ½, would make the whole energy along [1 0 −0.10] less that along b −0.042 meV per magnetic atom, in place of +0.001, and [1 0 −0.08] the easiest direction.", "The finest k-mesh has 7,290 points, with a smearing of 0.1 eV. The directions are compared by their free energies at that smearing. Summing the second variation by tetrahedra, which have no smearing but converge more slowly with the k-mesh, would make the whole energy along [1 0 −0.10] less that along b +0.0159 meV per magnetic atom, in place of +0.0013. The PAW data and the cutoff, of 528 eV, are the defaults of the DFT code.", "The remaining notes are on the crystal's structure and ground state.", "The magnetic order is undecided, since the lowest states are too close to rank with confidence.", "Calculated moments can open a gap as narrow as this crystal's in one that is really a metal, as r²SCAN's do in TaSe₂, though a real gap may also be wider."]}, "run_times": {"this_property": ["r²SCAN single point (7 atoms, 270 k-points, spin-polarised): 60 s on 4 vCPUs (Intel Xeon).", "NumPy and SciPy, dipolar sum over the spin density: 4 s on 4 vCPUs (Intel Xeon).", "r²SCAN single point with force-theorem magnetic anisotropy, continued from the converged state, 3 runs (7 atoms, 270 k-points, spin-polarised): from 9.4 min (2,160-point k-mesh for the non-self-consistent bands) to 21 min (7,290-point k-mesh for the non-self-consistent bands) on 4 vCPUs (Intel Xeon), summing to 41 min.", "Together these used 2.8 vCPU-hours."]}}